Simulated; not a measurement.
{"formula": "Ca2TaMoO6", "space_group": "C2/m", "property": "refractive index and optical absorption", "method": {"name": "r²SCAN+U by independent particles, moved to HSE06's gap, without excitons, local fields, phonons or spin–orbit coupling", "program": "dft", "known_error": "We have no test on magnets, and in our tests on 54 other crystals with direct gaps over 1.2 eV, it missed the refractive index measured below the gap by 3% on average."}, "notes": ["In a magnet one shift for all transitions is crude, and those within an ion's own shell, which colour many such crystals, are missing.", "Spin–orbit coupling, which is left out, may change the gap and this spectrum.", "The onsets share the error of HSE06's gap. In our one test on a magnet of a 4d or 5d metal HSE06's gap was about 2 eV wider than the measured one, and in 44 magnetic insulators of 3d metals it missed by 0.7 eV on average.", "The remaining notes are on the crystal's structure and ground state.", "The gap in r²SCAN+U may be too narrow, but a U on Mo or W can also open a gap in a crystal that is really a metal.", "r²SCAN+U can choose the wrong magnetic order, or give one to a crystal that really has none."], "caution": "Some of these results are doubtful; see the notes after them.", "values": {"refractive_index_at_long_wavelengths": 2.23, "electronic_permittivity": 4.95, "refractive_index_at_589_nm": 2.35, "refractive_index_at_589_nm_by_polarisation": {"at 25° from a": 2.32, "at 27° from b": 2.35, "at 29° from c": 2.37}, "birefringence_at_long_wavelengths": 0.029, "birefringence_at_589_nm": 0.048, "abbe_number": null, "onset_of_direct_absorption_at_1_per_μm_eV": 2.99, "onset_above_band_gap_eV": 0.59, "onset_of_direct_absorption_at_10_per_μm_eV": 3.18, "direct_absorption_at_589_nm_per_μm": 0, "efficiency_of_an_ideal_solar_cell_0.5_μm_thick_by_direct_absorption_percent": 4.3}, "structure": {"cell": {"a": 9.623, "b": 5.62, "c": 5.602, "beta": 125.07}, "sites": [["Ca", "4i", 0.2506, 0, 0.7721], ["Ta", "2a", 0, 0, 0], ["Mo", "2d", 0, 0.5, 0.5], ["O", "4i", 0.2396, 0, 0.3476], ["O", "8j", 0.0605, 0.2446, 0.8203]], "relaxed_in": "r²SCAN+U (U = 2.7 eV on Mo)", "starting_structure": "a calculated one from the Alexandria database"}, "ground_state": {"method": "r²SCAN+U", "program": "dft", "energy_above_hull_meV_per_atom": 0, "magnetic_order": "antiferromagnetic"}, "notes_on_the_results": {"notes": ["Every transition is moved down by 0.19 eV, which makes the least direct gap 2.63 eV, as in HSE06. The band gap in HSE06 is 2.40 eV, and without phonons nothing is absorbed between the two.", "The transition across r²SCAN+U's least direct gap is forbidden or nearly so: its Kane energy 2|p|²/m is under 0.01 eV. The first transition at that point whose mean Kane energy is 1 eV or more lies 2.27 eV higher.", "Direct absorption that is under 1 per μm, but can still matter in a thick piece, begins at the least direct gap of 2.63 eV.", "The polarisations' onsets lie close together: their spread, from where one reaches 1 per μm to where all do, is 0.04 eV.", "Up to 10 eV, the mean ε₂, smoothed, has peaks of 4.6 at 3.4 eV, 6.2 at 5.9 eV, 5.4 at 7.3 eV and 5.6 at 8.1 eV.", "The mean index rises by 0.1313 from 656 to 486 nm, for an Abbe number of 10.3, which doesn't count, since the crystal absorbs at or near those wavelengths.", "Sunlight (AM1.5G) offers 7.5 mA/cm² above the band gap of 2.40 eV, of which a film 500 nm thick on a mirror, with no reflection at its front, absorbs 2.3 by direct transitions. With only the radiative loss of a perfect absorber with that gap, a film's efficiency would be 4.3%.", "HSE06 can hold up moments and open a false gap in a compound of a 4d or 5d metal that is really a metal, as many ruthenates and molybdates are."]}, "run_times": {"this_property": ["HSE06 single point with band energies (20 atoms, 36 k-points, bands at 7 k-points, spin-polarised): 57 s on 16 vCPUs (AMD EPYC).", "PBEsol+U single point (20 atoms, 12 k-points, spin-polarised): 6 s on 4 vCPUs (AMD EPYC).", "HSE06 single point (20 atoms, 36 k-points, spin-polarised): 3.8 min on 16 vCPUs (AMD EPYC).", "r²SCAN+U single point with independent-particle optics, 2 runs (20 atoms, 192 k-points, spin-polarised): 2.0 min (1 k-point for the optics, 71 empty bands) and 41 min (96 empty bands) on 16 vCPUs (AMD EPYC).", "Together these used 13 vCPU-hours."]}}